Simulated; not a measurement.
{"series": "Ions by the loss of NH2 from HfCp₃₋ₙ(NH2)ₙ, in the gas", "what_changes": "the number of Cp ligands that NH2 replaces, n", "about": "These values are gathered from the members' own records, and the series may have further members that aren't given here. A pair of members is compared in the methods that have both. The methods disagree on it if two put it in opposite orders, each by more than any stated margin, and it's otherwise too close to tell if one is within that margin. Signs are counted likewise. A percentage is null where the mean size is within the margin. Agreement between methods doesn't show that they're right.", "quantities": [{"quantity": "the threshold at 0 K of dissociative attachment, with the electron on what is lost, in eV", "methods_and_checks": ["A threshold is the least energy that an electron has to bring for the parts at rest, with no barrier or resonance calculated, and a negative one means that the step gives out energy. Single points in PySCF, in a triple-zeta basis with diffuse functions (quadruple zeta for CCSD(T)), on ωB97X-D3(BJ) structures, with a shared spin–orbit shift and, unless the value is vertical, zero-point energy. A member may never have been made. Each ion has the lowest form that any start reached. Other isomers weren't searched for, and may lie lower. Thresholds of attachment aren't checked against measurements."], "members": [{"member": "e⁻ + HfCp2(NH2) → HfCp2 + NH2⁻", "note": "The singlet of HfCp2 lies too close to its triplet to be sure of its spin.", "ωB97M-V": 3.96, "PBE0-D3(BJ)": 3.89, "r²SCAN-D4": 3.89, "B2GP-PLYP-D3(BJ)": 3.97}, {"member": "e⁻ + HfCp(NH2)2 → HfCp(NH2) + NH2⁻", "note": "In ωB97M-V, HfCp(NH2) is a mixture of spins (⟨S²⟩ is 0.29, against 0.00 for a pure singlet), and no energy is corrected for that.", "ωB97M-V": 3.67, "PBE0-D3(BJ)": 3.85, "r²SCAN-D4": 3.91, "B2GP-PLYP-D3(BJ)": 3.82, "CCSD(T)": 3.66}, {"member": "e⁻ + Hf(NH2)3 → Hf(NH2)2 + NH2⁻", "ωB97M-V": 3.58, "PBE0-D3(BJ)": 3.85, "r²SCAN-D4": 4.13, "B2GP-PLYP-D3(BJ)": 3.66, "CCSD(T)": 3.46}], "agreement": {"margin": 0.05, "all methods": {"on_each_member's_sign": {"agree": 3, "disagree": 0}, "on_each_pair's_order": {"agree": 0, "disagree": 2, "too_close_to_tell": 1}}, "PBE0-D3(BJ) against ωB97M-V": {"on_each_member's_sign": {"agree": 3, "disagree": 0}, "on_each_pair's_order": {"agree": 0, "disagree": 0, "too_close_to_tell": 3}, "mean_difference": 0.127, "mean_absolute_difference_as_percent_of_the_mean_size": 4.6, "mean_absolute_difference_in_changes_between_members_as_percent_of_their_mean_size": 89.5}, "r²SCAN-D4 against ωB97M-V": {"on_each_member's_sign": {"agree": 3, "disagree": 0}, "on_each_pair's_order": {"agree": 0, "disagree": 2, "too_close_to_tell": 1}, "mean_difference": 0.24, "mean_absolute_difference_as_percent_of_the_mean_size": 7.7, "mean_absolute_difference_in_changes_between_members_as_percent_of_their_mean_size": 163.2}, "B2GP-PLYP-D3(BJ) against ωB97M-V": {"on_each_member's_sign": {"agree": 3, "disagree": 0}, "on_each_pair's_order": {"agree": 3, "disagree": 0}, "mean_difference": 0.08, "mean_absolute_difference_as_percent_of_the_mean_size": 2.1, "mean_absolute_difference_in_changes_between_members_as_percent_of_their_mean_size": 36.8}, "CCSD(T) against ωB97M-V": {"on_each_member's_sign": {"agree": 2, "disagree": 0}, "on_each_pair's_order": {"agree": 1, "disagree": 0}, "mean_difference": -0.065, "mean_absolute_difference_as_percent_of_the_mean_size": 1.8, "mean_absolute_difference_in_changes_between_members_as_percent_of_their_mean_size": 122.2}}}, {"quantity": "the threshold at 0 K of dissociative ionisation, in eV", "methods_and_checks": ["A threshold is the least energy that an electron has to bring for the parts at rest, with no barrier or resonance calculated, and a negative one means that the step gives out energy. Single points in PySCF, in a triple-zeta basis with diffuse functions (quadruple zeta for CCSD(T)), on ωB97X-D3(BJ) structures, with a shared spin–orbit shift and, unless the value is vertical, zero-point energy. A member may never have been made. Each ion has the lowest form that any start reached. Other isomers weren't searched for, and may lie lower. The check that follows covers only the members that are marked as within it. On 16 measured thresholds of dissociative ionisation (of halomethanes, three hydrides and three carbonyls), ωB97M-V is off by a mean of 0.25 eV (2.1%), which passes the limit of 3% that was set beforehand, as do its trends."], "members": [{"member": "e⁻ + HfCp2(NH2) → HfCp2⁺ + NH2 + 2 e⁻", "ωB97M-V": 9.86, "PBE0-D3(BJ)": 9.74, "r²SCAN-D4": 9.82, "B2GP-PLYP-D3(BJ)": 9.9}, {"member": "e⁻ + HfCp(NH2)2 → HfCp(NH2)⁺ + NH2 + 2 e⁻", "ωB97M-V": 10.36, "PBE0-D3(BJ)": 10.23, "r²SCAN-D4": 10.28, "B2GP-PLYP-D3(BJ)": 10.36, "CCSD(T)": 10.4}, {"member": "e⁻ + Hf(NH2)3 → Hf(NH2)2⁺ + NH2 + 2 e⁻", "ωB97M-V": 10.61, "PBE0-D3(BJ)": 10.49, "r²SCAN-D4": 10.54, "B2GP-PLYP-D3(BJ)": 10.56, "CCSD(T)": 10.66}], "agreement": {"margin": 0.05, "all methods": {"on_each_member's_sign": {"agree": 3, "disagree": 0}, "on_each_pair's_order": {"agree": 3, "disagree": 0}}, "PBE0-D3(BJ) against ωB97M-V": {"on_each_member's_sign": {"agree": 3, "disagree": 0}, "on_each_pair's_order": {"agree": 3, "disagree": 0}, "mean_difference": -0.123, "mean_absolute_difference_as_percent_of_the_mean_size": 1.2, "mean_absolute_difference_in_changes_between_members_as_percent_of_their_mean_size": 1.3}, "r²SCAN-D4 against ωB97M-V": {"on_each_member's_sign": {"agree": 3, "disagree": 0}, "on_each_pair's_order": {"agree": 3, "disagree": 0}, "mean_difference": -0.0633, "mean_absolute_difference_as_percent_of_the_mean_size": 0.6, "mean_absolute_difference_in_changes_between_members_as_percent_of_their_mean_size": 5.3}, "B2GP-PLYP-D3(BJ) against ωB97M-V": {"on_each_member's_sign": {"agree": 3, "disagree": 0}, "on_each_pair's_order": {"agree": 3, "disagree": 0}, "mean_difference": -0.00333, "mean_absolute_difference_as_percent_of_the_mean_size": 0.3, "mean_absolute_difference_in_changes_between_members_as_percent_of_their_mean_size": 12.0}, "CCSD(T) against ωB97M-V": {"on_each_member's_sign": {"agree": 2, "disagree": 0}, "on_each_pair's_order": {"agree": 1, "disagree": 0}, "mean_difference": 0.045, "mean_absolute_difference_as_percent_of_the_mean_size": 0.4, "mean_absolute_difference_in_changes_between_members_as_percent_of_their_mean_size": 4.0}}}, {"quantity": "the threshold at 0 K of dissociative attachment, with the electron on what remains, in eV", "methods_and_checks": ["A threshold is the least energy that an electron has to bring for the parts at rest, with no barrier or resonance calculated, and a negative one means that the step gives out energy. Single points in PySCF, in a triple-zeta basis with diffuse functions (quadruple zeta for CCSD(T)), on ωB97X-D3(BJ) structures, with a shared spin–orbit shift and, unless the value is vertical, zero-point energy. A member may never have been made. Each ion has the lowest form that any start reached. Other isomers weren't searched for, and may lie lower. Thresholds of attachment aren't checked against measurements."], "members": [{"member": "e⁻ + HfCp2(NH2) → HfCp2⁻ + NH2", "ωB97M-V": 4.54, "PBE0-D3(BJ)": 4.13, "r²SCAN-D4": 4.05, "B2GP-PLYP-D3(BJ)": 4.42}, {"member": "e⁻ + HfCp(NH2)2 → HfCp(NH2)⁻ + NH2", "note": "In the reference determinant of B2GP-PLYP-D3(BJ), HfCp(NH2)⁻ is a mixture of spins (⟨S²⟩ is 1.03, against 0.75 for a pure doublet), which makes B2GP-PLYP-D3(BJ) less sure.", "ωB97M-V": 4.13, "PBE0-D3(BJ)": 4.09, "r²SCAN-D4": 4.1, "B2GP-PLYP-D3(BJ)": 4.19, "CCSD(T)": 3.96}, {"member": "e⁻ + Hf(NH2)3 → Hf(NH2)2⁻ + NH2", "ωB97M-V": 4.21, "PBE0-D3(BJ)": 4.18, "r²SCAN-D4": 4.24, "B2GP-PLYP-D3(BJ)": 4.22, "CCSD(T)": 4.07}], "agreement": {"margin": 0.05, "all methods": {"on_each_member's_sign": {"agree": 3, "disagree": 0}, "on_each_pair's_order": {"agree": 0, "disagree": 1, "too_close_to_tell": 2}}, "PBE0-D3(BJ) against ωB97M-V": {"on_each_member's_sign": {"agree": 3, "disagree": 0}, "on_each_pair's_order": {"agree": 1, "disagree": 0, "too_close_to_tell": 2}, "mean_difference": -0.16, "mean_absolute_difference_as_percent_of_the_mean_size": 3.7, "mean_absolute_difference_in_changes_between_members_as_percent_of_their_mean_size": 92.7}, "r²SCAN-D4 against ωB97M-V": {"on_each_member's_sign": {"agree": 3, "disagree": 0}, "on_each_pair's_order": {"agree": 1, "disagree": 1, "too_close_to_tell": 1}, "mean_difference": -0.163, "mean_absolute_difference_as_percent_of_the_mean_size": 4.3, "mean_absolute_difference_in_changes_between_members_as_percent_of_their_mean_size": 126.8}, "B2GP-PLYP-D3(BJ) against ωB97M-V": {"on_each_member's_sign": {"agree": 3, "disagree": 0}, "on_each_pair's_order": {"agree": 2, "disagree": 0, "too_close_to_tell": 1}, "mean_difference": -0.0167, "mean_absolute_difference_as_percent_of_the_mean_size": 1.5, "mean_absolute_difference_in_changes_between_members_as_percent_of_their_mean_size": 43.9}, "CCSD(T) against ωB97M-V": {"on_each_member's_sign": {"agree": 2, "disagree": 0}, "on_each_pair's_order": {"agree": 1, "disagree": 0}, "mean_difference": -0.155, "mean_absolute_difference_as_percent_of_the_mean_size": 3.7, "mean_absolute_difference_in_changes_between_members_as_percent_of_their_mean_size": 37.5}}}]}